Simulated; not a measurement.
{"material": "A free film of tetragonal (P4₂/nmc) Hf0.5Zr0.5O2 with (001) faces, 6 layers of cations thick, at +3% biaxial strain, bare", "series": ["A free film of tetragonal (P4₂/nmc) Hf0.5Zr0.5O2 with (001) faces, 6 layers of cations thick, bare. What changes is the strain.", "A free film of a compound in the phase tetragonal (P4₂/nmc) with (001) faces, 6 layers of cations thick, at +3% biaxial strain, bare. What changes is the compound.", "A free film of Hf0.5Zr0.5O2 with faces that come from the fluorite cube's {100}, 6 layers of cations thick, at +3% biaxial strain, bare. What changes is the phase and its face."], "method": "Plane-wave PAW DFT in VASP 6.6.1, with static nuclei and a 600 eV cutoff, on a neutral periodic film of Zr6Hf6O24 with 14 Å of vacuum and a dipole correction. It was cut from the crystal's r²SCAN+rVV10 structure (indexed on a cell of 3.580, 3.580 and 5.181 Å at 90.0°, 90.0° and 90.0°), with a face of 5.215 × 5.215 Å at 90.0°. Hf and Zr fill alternate planes, which cross the film. Energies are on a 2×2 k-mesh that is shifted off Γ. Levels are on a 2×2 one with Γ, which can miss a band's edge, and so are HSE06's energies, as differences from r²SCAN+rVV10's. One-shot HSE06 is HSE06's energy and levels on r²SCAN+rVV10's orbitals, without self-consistency. There is no vibrational energy, substrate or electrode. The learned potential PET-MAD, with an electrostatic term of ours, relaxed 178 arrangements of a face on 1 cut between the layers of cations, with the inside held, and then 23 whole films. It also relaxed 12 starts made from the forms that like films take at another thickness or strain, in a smaller cell or in a like compound, or from its own with Hf and Zr exchanged. With steps from PET-MAD, r²SCAN+rVV10 relaxed 8 structures, and this is the lowest that keeps the phase. The others ended -0.84, -0.88, -0.88, -0.88, -0.88, -0.93 and -1.35 eV from it. One that only DFT keeps may have little or no barrier against leaving its phase. No larger cell was searched, and no other phase unless this film or a like one fell into it. It was held to the symmetry that it was cut with. The other functionals' values are single points on that structure and on its crystal's. By our own marks, a film keeps its phase if at most a twentieth of its middle layers' bonds break, as few are new, and as vectors they lie within 0.3 Å of the crystal's on average, and keep 40% of the differences between their lengths. A bond that moves by over 1.2 Å counts as broken.", "known_errors": ["r²SCAN+rVV10's bare surface energies, as means over Wulff shapes, against 17 measured on oxides, nearly all by calorimetry on powders: 28% off on average (our mark is 25%), and 7 are too large in size; the changes between them are 79% off (mark 50%), and 37 of 49 go the right way. This missed our marks. The measurements disagree too: monoclinic ZrO2 has 3.45 J/m² by its heat of solution (Radha et al., 2009), and 1.93 by that of adsorbing water (Drazin and Castro, 2015).", "r²SCAN+rVV10's shifts of the outer atoms, against 18 from diffraction on TiO2, Al2O3, MgO and ZnO: 64% off on average (our mark is 40%), and 12 are too large in size; 16 of 18 have the right sign. This missed our marks.", "The crystals' ionisation energies in HSE06, one-shot or self-consistent, against 9 from photoemission on oxides and GaN: 7% off on average (our mark is 10%), and 3 are too large in size; the changes between them are 71% off (mark 50%), and 24 of 27 go the right way. This missed our marks.", "A search with twice the effort, from another seed, found a lower form, by over 0.02 J/m², in 0 of 40 bare films that keep their phase. The largest gain was 0.00 J/m², or 0% of their mean surface energy.", "The records give the forms so found, but a film with no such start may have missed as much.", "In PBEsol, Quantum ESPRESSO's energies for each area differ from VASP's by 1.1% on average, in 82 of our bare films.", "On average over the 306 of our bare Hf0.5Zr0.5O2 films that had both, one-shot HSE06 differs from self-consistent HSE06 by 0.2% in the energy for each area, +0.05 eV (+0.6%) in the ionisation energy and +0.13 eV (+2.4%) in the gap."], "thickness_at_the_crystal's_density_nm": 1.54, "r²SCAN+rVV10_phase": "Of the 48 bonds that its middle has as cut, it has broken 0, and it has made 0 new. As vectors they lie 0.16 Å from the crystal's, and have 125% of the differences between their lengths. The coordination there is 5.9. So it keeps its phase, but only while its symmetry is held. Without its symmetry, the lowest film that was found lies 1.35 eV a cell (112 meV per cation) lower in r²SCAN+rVV10, at the same lattice. Of the 48 bonds that that one's middle has as cut, it has broken 6, and it has made 0 new. As vectors they lie 0.61 Å from the crystal's, and have 157% of the differences between their lengths. The coordination there is 6.6. So it has left its phase, as it was cut. Of the compound's crystals that we calculated, each turned and strained to fit, the nearest to its middle is monoclinic (P2₁/c), with the atoms a root-mean-square 0.12 Å off, and the next is non-polar orthorhombic (Pbcn), at 0.35 Å.", "energies": {"about": "The film's energy over that of its crystal under the same strain, for the area of its two faces, so it's their mean.", "surface_energy_J_per_m2": {"r²SCAN+rVV10": 1.676, "r²SCAN": 1.41, "PBEsol": 1.381, "LDA": 1.668, "one-shot HSE06": 1.261, "HSE06": 1.264, "spread_as_percent_of_the_main_value": 25}, "the_compound's_usual_phase": "monoclinic (P2₁/c)", "the_film's_energy_over_that_phase's_crystal_meV_per_cation": {"r²SCAN+rVV10": 676.9, "r²SCAN": 606.0, "PBEsol": 609.8, "LDA": 721.9, "one-shot HSE06": 597.5, "HSE06": 597.2}, "its_own_crystal's_part_of_that_meV_per_cation": {"r²SCAN+rVV10": 202.8, "r²SCAN": 207.1, "PBEsol": 219.0, "LDA": 250.0, "one-shot HSE06": 241.0, "HSE06": 239.6}}, "r²SCAN+rVV10_stress": {"about": "The film's stress beyond its crystal's, as the mean of its two faces. It's positive where a face would shrink, and x is along the cell's first axis.", "surface_stress_N_per_m": {"xx": -0.37, "yy": 0.4, "xy": -5.98}, "the_crystal's_own_GPa": {"xx": 16.67, "yy": 16.5, "xy": 0.02}}, "levels_eV": {"the_top's_vacuum_over_the_bottom's": {"r²SCAN+rVV10": 0.0, "r²SCAN": 0.0, "PBEsol": 0.0, "LDA": 0.0, "HSE06": 0.0}, "about_the_edges": "Against the vacuum beside each face. The film's own edges are its last filled and first empty levels, wherever in the film they lie. The crystal's edges are those of the bulk, placed by the mean potential at the middle layers' cations, so they leave out surface states and confinement.", "the_film's_own_edges": {"r²SCAN+rVV10": {"top": {"ionisation_energy": 7.21, "electron_affinity": 3.4}, "bottom": {"ionisation_energy": 7.21, "electron_affinity": 3.4}, "gap": 3.81}, "one-shot HSE06": {"top": {"ionisation_energy": 7.97, "electron_affinity": 2.88}, "bottom": {"ionisation_energy": 7.97, "electron_affinity": 2.88}, "gap": 5.09}, "HSE06": {"top": {"ionisation_energy": 7.91, "electron_affinity": 2.99}, "bottom": {"ionisation_energy": 7.91, "electron_affinity": 2.99}, "gap": 4.93}}, "the_crystal's_edges": {"r²SCAN+rVV10": {"top": {"ionisation_energy": 7.78, "electron_affinity": 3.62}, "bottom": {"ionisation_energy": 7.78, "electron_affinity": 3.62}, "gap": 4.16}, "one-shot HSE06": {"top": {"ionisation_energy": 8.51, "electron_affinity": 3.11}, "bottom": {"ionisation_energy": 8.51, "electron_affinity": 3.11}, "gap": 5.4}, "HSE06": {"top": {"ionisation_energy": 8.52, "electron_affinity": 3.22}, "bottom": {"ionisation_energy": 8.52, "electron_affinity": 3.22}, "gap": 5.3}}}, "r²SCAN+rVV10_structure": {"about": "Coordinations are Hoppe's effective ones, with their weighted bond lengths. An anion's charge is Bader's, with its hydrogens'. A face's anions are those down to 1.2 Å under its outer layer of cations.", "space_group_within_0.05_A": "P2/c", "its_cut_leaves_two_like_faces": true, "the_crystal": {"coordination": 6.6, "bond_A": 2.181, "bader_charge_e": 2.68, "anions": ["8 O on 4 cations at 2.26 Å, -1.34 e"]}, "layers_of_cations_from_the_top": {"coordination": [4.7, 5.6, 5.9, 5.9, 5.6, 4.7], "bond_A": [2.071, 2.123, 2.147, 2.147, 2.123, 2.071], "bader_charge_e": [2.61, 2.67, 2.67, 2.67, 2.67, 2.61]}, "spacings_between_them_A": [2.626, 2.611, 2.576, 2.611, 2.626], "their_changes_from_the_crystal's_percent": [2.5, 1.9, 0.6, 1.9, 2.5], "each_face's_anions_and_any_foreign_ones_inside": {"top": ["2 O on 2 cations at 2.05 Å, -1.27 e", "2 O on 3 cations at 2.16 Å, -1.34 e"], "bottom": ["2 O on 2 cations at 2.05 Å, -1.27 e", "2 O on 3 cations at 2.16 Å, -1.34 e"]}, "cell_A": [[5.215, 0.0, 0.0], [0.0, 5.215, 0.0], [0.0, 0.0, 28.8]], "fractional_positions": {"O": "0.2387 0.7497 0.7572; 0.7613 0.2503 0.7572; 0.2753 0.2422 0.6968; 0.7247 0.7578 0.6968; 0.2172 0.7641 0.6669; 0.7828 0.2359 0.6669; 0.2757 0.2594 0.6029; 0.7243 0.7406 0.6029; 0.2233 0.7402 0.5776; 0.7767 0.2597 0.5776; 0.2491 0.2533 0.5115; 0.7509 0.7467 0.5115; 0.2491 0.7533 0.4885; 0.7509 0.2467 0.4885; 0.2233 0.2402 0.4224; 0.7767 0.7598 0.4224; 0.2757 0.7594 0.3971; 0.7243 0.2406 0.3971; 0.2172 0.2641 0.3331; 0.7828 0.7359 0.3331; 0.2753 0.7422 0.3032; 0.7247 0.2578 0.3032; 0.7613 0.7503 0.2428; 0.2387 0.2497 0.2428", "Zr": "0.5000 0.5000 0.7298; 0.5000 0.0000 0.6393; 0.5000 0.5000 0.5468; 0.5000 0.0000 0.4532; 0.5000 0.5000 0.3607; 0.5000 0.0000 0.2702", "Hf": "0.0000 0.0000 0.7234; 0.0000 0.5000 0.6314; 0.0000 0.0000 0.5426; 0.0000 0.5000 0.4574; 0.0000 0.0000 0.3686; 0.0000 0.5000 0.2766"}}, "run_times": ["a crystal's r²SCAN+rVV10 relaxation in VASP, with steps from PET-MAD, 7 runs (12 to 24 atoms): 246 to 776 s each on 16 vCPUs (AMD EPYC, Intel Xeon).", "a search of the faces with the learned potential PET-MAD, 2 runs (36 atoms): 231 to 293 s each on 16 vCPUs (AMD EPYC).", "a film's r²SCAN+rVV10 relaxation in VASP, with steps from PET-MAD, 14 runs (36 atoms): 387 to 2,266 s each on 16 vCPUs (AMD EPYC, Intel Xeon).", "relaxations with the learned potential PET-MAD, 2 runs (36 atoms): 72 to 75 s each on 8 vCPUs (AMD EPYC, Intel Xeon).", "a film's single points in VASP, in r²SCAN+rVV10, r²SCAN, PBEsol and the LDA, with Bader's charges by critic2 (36 atoms): 637 s on 16 vCPUs (AMD EPYC).", "a film's one-shot HSE06 single point in VASP, after one in r²SCAN+rVV10 (36 atoms): 402 s on 16 vCPUs (AMD EPYC).", "a film's HSE06 single point in VASP, after one in r²SCAN+rVV10 (36 atoms): 2,801 s on 32 vCPUs (AMD EPYC).", "a crystal's single points in VASP, in r²SCAN+rVV10, r²SCAN, PBEsol and the LDA, with Bader's charges by critic2, 2 runs (12 atoms): 200 to 248 s each on 8 vCPUs (AMD EPYC).", "a crystal's one-shot HSE06 single point in VASP, after one in r²SCAN+rVV10, 4 runs (12 atoms): 81 to 210 s each on 8 vCPUs (AMD EPYC, Intel Xeon).", "a crystal's HSE06 single point in VASP, after one in r²SCAN+rVV10, 2 runs (12 atoms): 675 to 853 s each on 16 vCPUs (AMD EPYC, Intel Xeon).", "a crystal's single points in VASP, in r²SCAN+rVV10, r²SCAN, PBEsol and the LDA, with Bader's charges by critic2, 2 runs (12 atoms): 173 to 322 s each on 16 vCPUs (AMD EPYC).", "a crystal's HSE06 single point in VASP, after one in r²SCAN+rVV10, 2 runs (12 atoms): 929 to 1,225 s each on 32 vCPUs (AMD EPYC)."]}